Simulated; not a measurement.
{"formula": "Ni4Sb3Se5", "space_group": "R3", "property": "plasma frequency and Fermi velocity", "method": {"name": "r²SCAN", "program": "The DFT code and BoltzTraP2 26.3.1", "known_error": "In our tests on 28 metals, its plasma frequencies missed the measured ones by 13% in the median and were mostly too high, most of all in the magnets Fe and FeSn, at 1.7 and 2.6 times the measured."}, "notes": ["BoltzTraP2 interpolated the bands from 452 irreducible k-points. The sums over the Fermi surface are at 300 K, without spin–orbit coupling. The plasma frequency is Drude's, unscreened. All electrons are taken to have one mean free path λ, which isn't calculated. Correlations that make electrons heavier are left out."], "structure": {"cell": {"a": 8.456, "c": 10.718}, "sites": [["Ni", "3a", 0, 0, 0], ["Ni", "9b", 0.0046, 0.5112, 0.9889], ["Sb", "9b", 0.0885, 0.4137, 0.5322], ["Se", "3a", 0, 0, 0.3564], ["Se", "3a", 0, 0, 0.6296], ["Se", "9b", 0.0026, 0.7514, 0.1175]], "relaxed_in": "r²SCAN", "starting_structure": "a calculated one, made by putting other elements into a structure from the Materials Project or the Crystallography Open Database and relaxing it with the learned potential PET-OMat"}, "values": {"plasma_frequency_eV": 2.85, "rms_fermi_velocity_1e5_m_per_s": 3.44, "resistivity_times_mean_free_path_1e-16_ohm_m2": 22.1, "lowest_plasma_frequency_eV": 2.66, "highest_plasma_frequency_eV": 3.21, "resistivity_times_mean_free_path_along_best_axis_1e-16_ohm_m2": 17.6, "resistivity_times_mean_free_path_along_worst_axis_1e-16_ohm_m2": 25.3}, "ground_state": {"method": "r²SCAN", "program": "dft", "energy_above_hull_meV_per_atom": 42, "magnetic_order": "none"}, "notes_on_the_results": {"notes": ["The plasma frequency is 2.66 eV in the ab plane and 3.21 along c, with a root mean square of 2.85. On their own k-mesh, these sums have 0.48 states per eV and atom at the Fermi level.", "The resistivity times λ is 25.3 × 10⁻¹⁶ Ω m² in the ab plane and 17.6 along c, with a harmonic mean of 22.1."]}, "run_times": {"this_property": ["r²SCAN single point with band energies, 5 runs (12 atoms, 250 k-points): from 16 s (bands at 78 k-points) to 47 s (bands at 452 k-points) on 16 vCPUs (AMD EPYC), summing to 2.8 min.", "BoltzTraP2, band interpolation and Boltzmann transport, 3 runs (12 atoms, 5 bands): from 3 s (78 irreducible k-points) to 4 s (452 irreducible k-points) on 4 vCPUs (AMD EPYC), summing to 10 s.", "Together these used 45 vCPU-minutes."]}}